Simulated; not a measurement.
{"formula": "Ba2SrNpS6", "space_group": "P2_1/c", "property": "magnetic ground state among collinear orders", "method": {"name": "r²SCAN+rVV10", "program": "dft", "known_error": "On compounds of Ce, Yb and the actinides in our tests, it told rightly whether a magnet has a net moment or is an antiferromagnet in 29 of 41, and gave moments to 30 of 43 that have no magnetic order."}, "notes": ["The moments are spins alone, and a site's is that within a sphere whose radius is about 0.4 of its atom's shortest bond.", "A label such as S1 counts that element's sites, in the structure's order.", "The values with spin–orbit coupling rest on a further run, with no atom moved and the spins started along c. All the others leave it out. A small change in an actinide's spin doesn't show that the coupling matters little.", "A partly filled 5f shell has several states in r²SCAN, and a calculation can end in one that is up to 0.1 eV per atom above the lowest, with another gap and another ranking of the magnetic orders.", "The moments on neptunium are the spins alone, without the orbital moment, which opposes the spin and is usually as large or larger. The real moments on neptunium, and their order, may be quite different, or they may vanish.", "r²SCAN puts the filled 5f levels of neptunium too high and the empty ones too low, so the real gap may be much wider than r²SCAN's."], "caution": "Some of these results are doubtful; see the notes after them.", "structure": {"cell": {"a": 7.173, "b": 7.62, "c": 12.626, "beta": 124.69}, "sites": [["Ba", "4e", 0.2708, 0.0723, 0.7491], ["Sr", "2a", 0, 0, 0], ["Np", "2d", 0.5, 0, 0.5], ["S", "4e", 0.1685, 0.029, 0.2674], ["S", "4e", 0.258, 0.6793, 0.0472], ["S", "4e", 0.3797, 0.2168, 0.0541]], "relaxed_in": "r²SCAN+rVV10", "starting_structure": "a calculated one from the Alexandria database"}, "values": {"magnetic_order": "antiferromagnetic", "kind_of_order_is_decided_in_this_method": true, "net_moment_μB_per_formula_unit": 0.0, "site_moments_μB": {"Np": [1.6, -1.6], "S1": [0.08, -0.08], "S2": [0.09, -0.09], "S3": [0.08, -0.08]}, "with_spin_orbit": {"sizes_of_spin_moments_μB": {"Np": 1.42}}, "without_it_on_the_same_k_points": {"sizes_of_spin_moments_μB": {"Np": 1.6}}, "list_of_orders": [{"order": "the ground state's order (spins opposed in all of the Np–Np pairs at 7.17 Å and half at 7.37 Å)", "energy_meV_per_magnetic_atom": -3.1}, {"order": "spins opposed in none of the Np–Np pairs at 7.17 Å and half at 7.37 Å", "energy_meV_per_magnetic_atom": -2.7}, {"order": "spins opposed in none of the Np–Np pairs at 7.17 Å and all at 7.37 Å", "energy_meV_per_magnetic_atom": -1.4}, {"order": "parallel spins", "energy_meV_per_magnetic_atom": 0}]}, "ground_state": {"method": "r²SCAN+rVV10", "program": "dft", "energy_above_hull_meV_per_atom": 98}, "notes_on_the_results": {"notes": ["By their coarse meshes of k-points, the list's energies can be several meV off.", "Spins are opposed in all of the Np–Np pairs at 7.17 Å and in half at 7.37 Å. The spins form alternating (1 0 −2) layers, 5.9 Å apart. With its spins parallel, the net moment is 1.00 μB per formula unit, which counts the spin outside the spheres too.", "This is the lowest state found from seven collinear starts. The list's distances and energies, per Np, are from rougher runs with fewer k-points, on the structure relaxed from parallel spins. With the full k-points, and relaxed only where that promised a gain, this state lies 3.1 meV per Np below parallel spins. Relaxing this order promised next to no gain, so its structure is the one to which the parallel start relaxed. The list leaves out the state without moments, which lies at +741."]}}